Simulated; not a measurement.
{"formula": "C6H6CdINO3", "space_group": "P-1", "property": "band gap under pressure", "method": {"name": "r²SCAN+rVV10, from cells of slightly less and more volume with the shape and atoms relaxed, at 0 K", "program": "dft", "known_error": "In our tests of r²SCAN on nine mostly stiff crystals without moments, the gap's dE/d ln V was on average 1.0 eV from the measured one and its dE/dP 7 meV per GPa, though a soft crystal's error per GPa can be many times that."}, "notes": ["Its molecules, chains or layers are only weakly bound to one another, so the modulus, and any slope per GPa, is rough.", "The slopes leave out spin–orbit coupling, which can change them.", "The remaining notes are on the crystal's structure and ground state.", "The gap in r²SCAN+rVV10 is typically 20 to 30% too narrow, by our tests.", "With spin–orbit coupling a gap in r²SCAN+rVV10 is usually too narrow, so it needn't be nearer the real one than the gap without."], "caution": "Some of these results are doubtful; see the notes after them.", "values": {"gap_slope_with_pressure_meV_per_GPa": -70.1, "gap_slope_with_log_volume_eV": 1.02, "least_direct_gap_slope_with_log_volume_eV": 0.86, "hydrostatic_bulk_modulus_GPa": 14.5}, "structure": {"cell": {"a": 7.363, "b": 7.991, "c": 8.86, "alpha": 104.05, "beta": 93.16, "gamma": 114.25}, "sites": [["N", "2i", 0.2124, 0.3476, 0.1998], ["H", "2i", 0.1553, 0.2045, 0.3699], ["H", "2i", 0.2699, 0.4706, 0.0179], ["H", "2i", 0.2897, 0.9255, 0.9436], ["H", "2i", 0.3254, 0.2036, 0.8434], ["H", "2i", 0.3631, 0.1194, 0.5264], ["H", "2i", 0.3854, 0.322, 0.6205], ["Cd", "2i", 0.2009, 0.614, 0.361], ["C", "2i", 0.1949, 0.2001, 0.2532], ["C", "2i", 0.2116, 0.8888, 0.2318], ["C", "2i", 0.2234, 0.0462, 0.1651], ["C", "2i", 0.2583, 0.3476, 0.0554], ["C", "2i", 0.2687, 0.0454, 0.0145], ["C", "2i", 0.2873, 0.1987, 0.9592], ["O", "2i", 0.1959, 0.735, 0.1412], ["O", "2i", 0.2191, 0.9169, 0.3809], ["O", "2i", 0.4451, 0.2332, 0.6173], ["I", "2i", 0.245, 0.5766, 0.6741]], "relaxed_in": "r²SCAN+rVV10", "starting_structure": "a measured one from the Crystallography Open Database"}, "ground_state": {"method": "r²SCAN+rVV10", "program": "dft", "energy_above_hull_meV_per_atom": 163, "band_gap_eV": 3.46, "band_gap_with_spin_orbit_eV": 3.34, "magnetic_order": "none"}, "notes_on_the_results": {"notes": ["With 2% less and more volume (steps of 0.02 in ln V), and the shape and atoms relaxed, the pressure changes by +0.32 and −0.27 GPa, which is a bulk modulus of 14.5 GPa. Each 1% of volume changes a by 0.51%, b by 0.09% and c by 0.39%, and the angles too.", "The r²SCAN+rVV10 gap changes by −22 meV when squeezed and by +19 meV when stretched, so dE/d ln V is 1.02 eV and dE/dP is −70.1 meV per GPa.", "The least direct gap changes by −19 meV when squeezed and by +16 meV when stretched, so its dE/d ln V is 0.86 eV and its dE/dP is −59.0 meV per GPa.", "A slope of under 1 eV in the volume is within the method's error, so even its sign is unsure."]}, "run_times": {"this_property": ["r²SCAN+rVV10 relaxation in a fixed cell, 11 runs (36 atoms, 96 k-points): from 25 s (1 step) to 92 s (8 steps) on 16 vCPUs (AMD EPYC), summing to 11 min.", "r²SCAN+rVV10 single point with band energies, 3 runs (36 atoms): from 13 s (24 k-points, bands at 53 k-points) to 14 s (3×3×3 k-mesh, bands at 53 k-points) on 16 vCPUs (AMD EPYC), summing to 40 s.", "Together these used 3.1 vCPU-hours."]}}